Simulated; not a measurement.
{"material": "amorphous B₀.₈Hf₀.₂O₁.₆ on 4H-SiC", "family": "amorphous insulators on GaN and silicon carbide", "design": {"channel": "4H-SiC", "host": "B", "guest": "Hf", "share": 0.2, "nitrogen": 0}, "what": "one periodic stack of amorphous B₀.₈Hf₀.₂O₁.₆ and 4H-SiC(0001), with two interfaces", "formula": "Hf9B36C120H24O84Si120", "method": "Quenched from the melt with the learned potential PET-MAD, and partly relaxed in r²SCAN with the channel's inner planes held. The barriers use this stack's line-up, HSE06 edges for the channel, and dielectric-dependent PBE0 edges for the vibrating glass. The channel is two mirrored halves, whose backs are capped with hydrogen and face each other across a gap.", "check_against_measurements": {"summary": "Barriers for holes were compared with 18 photoemission values from three groups, mostly of simple oxides on GaN. A change of insulator within one group's values was 0.63 eV off, against 1.03 eV for predicting no change, but among the metal oxides alone it was hardly better than predicting no change. Barriers for electrons failed the same check (1.6 eV off, no better than no change), and oxynitrides, the interface's own dipole and the other properties are unchecked.", "properties": {"barrier for holes": {"bar": "missed, with an error in a change of 0.63 eV, where 0.5 was allowed and predicting no change gives 1.03", "least_change_taken_as_resolved": "0.65 eV"}}, "failed": {"barrier for electrons": "an error in a change of 1.63 eV, against a bar of 0.50 and 1.60 for predicting no change"}}, "known_limit": "Against 12 measured cases on GaN and SiC, ten of this method's conduction edges were within about 0.8 eV, as often high as low. MgO's was about 3 eV too low, and that of an oxide of Al and Ti 1.5 eV too high. So a change in the barrier for electrons between insulators was no better than predicting none.", "caveats": ["By our own rule, a cell is partly crystallised if its cations' strongest Bragg peak is over half a perfect crystal's. Glassy ones have 0.15 to 0.4 of it, and some lie between.", "The hybrid's gaps of these glasses can miss those of real films by about 2 eV either way. Silica's is 9.9 eV against a measured 8.9 (Afanas'ev and Stesmans, 2000), and MgO's barriers on GaN are 2.3 eV for holes and 0.1 for electrons, against a measured 1.2 and 2.8 (Supardan and colleagues, 2019)."], "quench_ps": 13.8, "partly_crystallised": false, "strongest_bragg_peak_of_the_cations": 0.161, "barriers_ev": {"electrons": 1.677, "holes": 4.223}, "r2scan_gap_at_one_k_point_ev": 2.578, "largest_force_left_ev_angstrom": 0.046, "structure_from_learned_potential": {"lattice_angstrom": [[9.228, 5.328, 0.0], [-9.228, 5.328, 0.0], [0.0, 0.0, 46.708]], "sites_fractional": [["Si", 0.0047, 0.5023, 0.5866], ["Si", 0.1725, 0.836, 0.5875], ["Si", 0.9999, 0.9981, 0.5902], ["Si", 0.1557, 0.3259, 0.5875], ["Si", 0.3349, 0.6642, 0.5853], ["Si", 0.333, 0.171, 0.5856], ["Si", 0.5003, 0.5025, 0.5878], ["Si", 0.67, 0.8367, 0.5867], ["Si", 0.4992, 0.0011, 0.5873], ["Si", 0.6655, 0.3311, 0.5864], ["Si", 0.8343, 0.6641, 0.5875], ["Si", 0.8336, 0.1657, 0.5841], ["C", 0.17, 0.6692, 0.5731], ["C", 0.3334, 0.002, 0.573], ["C", 0.1643, 0.1662, 0.5735], ["C", 0.3294, 0.4943, 0.5741], ["C", 0.5007, 0.8336, 0.5735], ["C", 0.5022, 0.3374, 0.5734], ["C", 0.6688, 0.6676, 0.574], ["C", 0.8345, 0.9989, 0.5729], ["C", 0.6655, 0.1656, 0.5729], ["C", 0.8347, 0.4985, 0.5739], ["C", 0.002, 0.8307, 0.5749], ["C", 0.9992, 0.3354, 0.5721], ["Si", 0.1672, 0.6675, 0.5328], ["Si", 0.3327, 0.9999, 0.5329], ["Si", 0.1655, 0.1664, 0.5333], ["Si", 0.3322, 0.4981, 0.5332], ["Si", 0.5003, 0.8338, 0.533], ["Si", 0.5003, 0.3344, 0.533], ["Si", 0.6674, 0.667, 0.5333], ["Si", 0.8339, 0.9993, 0.533], ["Si", 0.666, 0.1663, 0.5327], ["Si", 0.8336, 0.4997, 0.5331], ["Si", 0.0005, 0.8333, 0.5338], ["Si", 0.0003, 0.334, 0.5324], ["C", 0.1667, 0.5, 0.5194], ["C", 0.3333, 0.8333, 0.5194], ["C", 0.1667, 1.0, 0.5194], ["C", 0.3333, 0.3333, 0.5194], ["C", 0.5, 0.6667, 0.5194], ["C", 0.5, 0.1667, 0.5194], ["C", 0.6667, 0.5, 0.5194], ["C", 0.8333, 0.8333, 0.5194], ["C", 0.6667, 1.0, 0.5194], ["C", 0.8333, 0.3333, 0.5194], ["C", 0.0, 0.6667, 0.5194], ["C", 0.0, 0.1667, 0.5194], ["Si", 0.1667, 0.5, 0.4789], ["Si", 0.3333, 0.8333, 0.4789], ["Si", 0.1667, 1.0, 0.4789], ["Si", 0.3333, 0.3333, 0.4789], ["Si", 0.5, 0.6667, 0.4789], ["Si", 0.5, 0.1667, 0.4789], ["Si", 0.6667, 0.5, 0.4789], ["Si", 0.8333, 0.8333, 0.4789], ["Si", 0.6667, 1.0, 0.4789], ["Si", 0.8333, 0.3333, 0.4789], ["Si", 0.0, 0.6667, 0.4789], ["Si", 0.0, 0.1667, 0.4789], ["C", 0.1667, 0.6667, 0.4654], ["C", 0.3333, 0.0, 0.4654], ["C", 0.1667, 0.1667, 0.4654], ["C", 0.3333, 0.5, 0.4654], ["C", 0.5, 0.8333, 0.4654], ["C", 0.5, 0.3333, 0.4654], ["C", 0.6667, 0.6667, 0.4654], ["C", 0.8333, 0.0, 0.4654], ["C", 0.6667, 0.1667, 0.4654], ["C", 0.8333, 0.5, 0.4654], ["C", 0.0, 0.8333, 0.4654], ["C", 0.0, 0.3333, 0.4654], ["Si", 0.1667, 0.6667, 0.425], ["Si", 0.3333, 0.0, 0.425], ["Si", 0.1667, 0.1667, 0.425], ["Si", 0.3333, 0.5, 0.425], ["Si", 0.5, 0.8333, 0.425], ["Si", 0.5, 0.3333, 0.425], ["Si", 0.6667, 0.6667, 0.425], ["Si", 0.8333, 0.0, 0.425], ["Si", 0.6667, 0.1667, 0.425], ["Si", 0.8333, 0.5, 0.425], ["Si", 0.0, 0.8333, 0.425], ["Si", 0.0, 0.3333, 0.425], ["C", 1.0, 0.5, 0.4116], ["C", 0.1667, 0.8333, 0.4116], ["C", 0.0, 0.0, 0.4116], ["C", 0.1667, 0.3333, 0.4116], ["C", 0.3333, 0.6667, 0.4116], ["C", 0.3333, 0.1667, 0.4116], ["C", 0.5, 0.5, 0.4116], ["C", 0.6667, 0.8333, 0.4116], ["C", 0.5, 1.0, 0.4116], ["C", 0.6667, 0.3333, 0.4116], ["C", 0.8333, 0.6667, 0.4116], ["C", 0.8333, 0.1667, 0.4116], ["Si", 1.0, 0.5, 0.3711], ["Si", 0.1667, 0.8333, 0.3711], ["Si", 0.0, 0.0, 0.3711], ["Si", 0.1667, 0.3333, 0.3711], ["Si", 0.3333, 0.6667, 0.3711], ["Si", 0.3333, 0.1667, 0.3711], ["Si", 0.5, 0.5, 0.3711], ["Si", 0.6667, 0.8333, 0.3711], ["Si", 0.5, 1.0, 0.3711], ["Si", 0.6667, 0.3333, 0.3711], ["Si", 0.8333, 0.6667, 0.3711], ["Si", 0.8333, 0.1667, 0.3711], ["C", 0.1667, 0.6667, 0.3576], ["C", 0.3333, 0.0, 0.3576], ["C", 0.1667, 0.1667, 0.3576], ["C", 0.3333, 0.5, 0.3576], ["C", 0.5, 0.8333, 0.3576], ["C", 0.5, 0.3333, 0.3576], ["C", 0.6667, 0.6667, 0.3576], ["C", 0.8333, 0.0, 0.3576], ["C", 0.6667, 0.1667, 0.3576], ["C", 0.8333, 0.5, 0.3576], ["C", 0.0, 0.8333, 0.3576], ["C", 0.0, 0.3333, 0.3576], ["H", 0.1667, 0.6667, 0.3347], ["H", 0.3333, 0.0, 0.3347], ["H", 0.1667, 0.1667, 0.3347], ["H", 0.3333, 0.5, 0.3347], ["H", 0.5, 0.8333, 0.3347], ["H", 0.5, 0.3333, 0.3347], ["H", 0.6667, 0.6667, 0.3347], ["H", 0.8333, 0.0, 0.3347], ["H", 0.6667, 0.1667, 0.3347], ["H", 0.8333, 0.5, 0.3347], ["H", 0.0, 0.8333, 0.3347], ["H", 0.0, 0.3333, 0.3347], ["Si", 0.0004, 0.504, 0.9998], ["Si", 0.1769, 0.8398, 0.0001], ["Si", 0.0028, 0.0027, 0.9989], ["Si", 0.1648, 0.3338, 0.9995], ["Si", 0.3322, 0.6669, 0.9982], ["Si", 0.3295, 0.1694, 0.998], ["Si", 0.5036, 0.5045, 0.0001], ["Si", 0.6677, 0.8323, 0.0002], ["Si", 0.4994, 0.0023, 0.0025], ["Si", 0.6675, 0.3325, 0.0008], ["Si", 0.8312, 0.6679, 0.0003], ["Si", 0.8309, 0.1711, 0.0002], ["C", 0.1684, 0.6695, 0.0133], ["C", 0.3345, 0.0058, 0.0143], ["C", 0.1661, 0.1688, 0.0139], ["C", 0.3339, 0.5016, 0.0123], ["C", 0.4997, 0.833, 0.0127], ["C", 0.4999, 0.3347, 0.0121], ["C", 0.6678, 0.6687, 0.0155], ["C", 0.8336, 0.0028, 0.0121], ["C", 0.6656, 0.1669, 0.015], ["C", 0.8333, 0.5018, 0.0132], ["C", 0.0036, 0.8341, 0.0118], ["C", 0.9993, 0.3365, 0.0132], ["Si", 0.1671, 0.6671, 0.0537], ["Si", 0.333, 0.0013, 0.0542], ["Si", 0.1667, 0.1671, 0.0536], ["Si", 0.3335, 0.5004, 0.0532], ["Si", 0.4998, 0.8324, 0.0536], ["Si", 0.4995, 0.3334, 0.0533], ["Si", 0.6667, 0.6668, 0.0546], ["Si", 0.8336, 0.0006, 0.0533], ["Si", 0.6666, 0.1667, 0.0546], ["Si", 0.8333, 0.5005, 0.0538], ["Si", 0.0009, 0.8335, 0.0532], ["Si", 1.0, 0.3338, 0.0536], ["C", 0.1667, 0.5, 0.0673], ["C", 0.3333, 0.8333, 0.0673], ["C", 0.1667, 1.0, 0.0673], ["C", 0.3333, 0.3333, 0.0673], ["C", 0.5, 0.6667, 0.0673], ["C", 0.5, 0.1667, 0.0673], ["C", 0.6667, 0.5, 0.0673], ["C", 0.8333, 0.8333, 0.0673], ["C", 0.6667, 1.0, 0.0673], ["C", 0.8333, 0.3333, 0.0673], ["C", 0.0, 0.6667, 0.0673], ["C", 0.0, 0.1667, 0.0673], ["Si", 0.1667, 0.5, 0.1078], ["Si", 0.3333, 0.8333, 0.1078], ["Si", 0.1667, 1.0, 0.1078], ["Si", 0.3333, 0.3333, 0.1078], ["Si", 0.5, 0.6667, 0.1078], ["Si", 0.5, 0.1667, 0.1078], ["Si", 0.6667, 0.5, 0.1078], ["Si", 0.8333, 0.8333, 0.1078], ["Si", 0.6667, 1.0, 0.1078], ["Si", 0.8333, 0.3333, 0.1078], ["Si", 0.0, 0.6667, 0.1078], ["Si", 0.0, 0.1667, 0.1078], ["C", 0.1667, 0.6667, 0.1213], ["C", 0.3333, 0.0, 0.1213], ["C", 0.1667, 0.1667, 0.1213], ["C", 0.3333, 0.5, 0.1213], ["C", 0.5, 0.8333, 0.1213], ["C", 0.5, 0.3333, 0.1213], ["C", 0.6667, 0.6667, 0.1213], ["C", 0.8333, 0.0, 0.1213], ["C", 0.6667, 0.1667, 0.1213], ["C", 0.8333, 0.5, 0.1213], ["C", 0.0, 0.8333, 0.1213], ["C", 0.0, 0.3333, 0.1213], ["Si", 0.1667, 0.6667, 0.1617], ["Si", 0.3333, 0.0, 0.1617], ["Si", 0.1667, 0.1667, 0.1617], ["Si", 0.3333, 0.5, 0.1617], ["Si", 0.5, 0.8333, 0.1617], ["Si", 0.5, 0.3333, 0.1617], ["Si", 0.6667, 0.6667, 0.1617], ["Si", 0.8333, 0.0, 0.1617], ["Si", 0.6667, 0.1667, 0.1617], ["Si", 0.8333, 0.5, 0.1617], ["Si", 0.0, 0.8333, 0.1617], ["Si", 0.0, 0.3333, 0.1617], ["C", 1.0, 0.5, 0.1751], ["C", 0.1667, 0.8333, 0.1751], ["C", 0.0, 0.0, 0.1751], ["C", 0.1667, 0.3333, 0.1751], ["C", 0.3333, 0.6667, 0.1751], ["C", 0.3333, 0.1667, 0.1751], ["C", 0.5, 0.5, 0.1751], ["C", 0.6667, 0.8333, 0.1751], ["C", 0.5, 1.0, 0.1751], ["C", 0.6667, 0.3333, 0.1751], ["C", 0.8333, 0.6667, 0.1751], ["C", 0.8333, 0.1667, 0.1751], ["Si", 1.0, 0.5, 0.2156], ["Si", 0.1667, 0.8333, 0.2156], ["Si", 0.0, 0.0, 0.2156], ["Si", 0.1667, 0.3333, 0.2156], ["Si", 0.3333, 0.6667, 0.2156], ["Si", 0.3333, 0.1667, 0.2156], ["Si", 0.5, 0.5, 0.2156], ["Si", 0.6667, 0.8333, 0.2156], ["Si", 0.5, 1.0, 0.2156], ["Si", 0.6667, 0.3333, 0.2156], ["Si", 0.8333, 0.6667, 0.2156], ["Si", 0.8333, 0.1667, 0.2156], ["C", 0.1667, 0.6667, 0.2291], ["C", 0.3333, 0.0, 0.2291], ["C", 0.1667, 0.1667, 0.2291], ["C", 0.3333, 0.5, 0.2291], ["C", 0.5, 0.8333, 0.2291], ["C", 0.5, 0.3333, 0.2291], ["C", 0.6667, 0.6667, 0.2291], ["C", 0.8333, 0.0, 0.2291], ["C", 0.6667, 0.1667, 0.2291], ["C", 0.8333, 0.5, 0.2291], ["C", 0.0, 0.8333, 0.2291], ["C", 0.0, 0.3333, 0.2291], ["H", 0.1667, 0.6667, 0.252], ["H", 0.3333, 0.0, 0.252], ["H", 0.1667, 0.1667, 0.252], ["H", 0.3333, 0.5, 0.252], ["H", 0.5, 0.8333, 0.252], ["H", 0.5, 0.3333, 0.252], ["H", 0.6667, 0.6667, 0.252], ["H", 0.8333, 0.0, 0.252], ["H", 0.6667, 0.1667, 0.252], ["H", 0.8333, 0.5, 0.252], ["H", 0.0, 0.8333, 0.252], ["H", 0.0, 0.3333, 0.252], ["B", 0.7101, 0.0441, 0.7005], ["O", 0.5879, 0.0678, 0.7901], ["O", 0.5506, 0.2292, 0.6667], ["B", 0.668, 0.6684, 0.9628], ["O", 0.6215, 0.6423, 0.6852], ["O", 0.165, 0.2529, 0.6884], ["O", 0.1524, 0.5077, 0.9051], ["O", 0.49, 0.0083, 0.6215], ["O", 0.4813, 0.4011, 0.8731], ["Hf", 0.8295, 0.3381, 0.7355], ["O", 0.466, 0.5484, 0.7787], ["O", 0.2867, 0.2208, 0.789], ["B", 0.4963, 0.5483, 0.6975], ["B", 0.6297, 0.6544, 0.8342], ["B", 0.0114, 0.3681, 0.6803], ["B", 0.1407, 0.8422, 0.7674], ["O", 0.8117, 0.1861, 0.9655], ["O", 0.3821, 0.4792, 0.6796], ["O", 0.6709, 0.9371, 0.8329], ["B", 0.1917, 0.4097, 0.8322], ["B", 0.2453, 0.7926, 0.7192], ["Hf", 0.7482, 0.6502, 0.7291], ["B", 0.9716, 0.2464, 0.6337], ["O", 0.3881, 0.6548, 0.8896], ["O", 0.6675, 0.798, 0.9654], ["O", 0.6808, 0.3187, 0.9662], ["Hf", 0.5224, 0.685, 0.6474], ["O", 0.1739, 0.9992, 0.9108], ["O", 0.2023, 0.8387, 0.6242], ["O", 0.5383, 0.5384, 0.9653], ["O", 0.0481, 0.7296, 0.7841], ["O", 0.701, 0.7531, 0.8127], ["O", 0.1112, 0.3091, 0.6225], ["B", 0.0422, 0.1215, 0.8294], ["O", 0.0115, 0.0073, 0.9648], ["O", 0.9371, 0.2628, 0.6616], ["O", 0.6574, 0.8303, 0.6219], ["Hf", 0.8546, 0.9647, 0.8876], ["O", 0.4668, 0.1861, 0.8092], ["B", 0.7414, 0.2486, 0.9523], ["O", 0.1966, 0.9836, 0.7749], ["O", 0.2103, 0.4621, 0.8589], ["O", 0.9994, 0.9957, 0.6235], ["O", 0.2233, 0.8567, 0.9644], ["O", 0.6684, 0.5512, 0.8398], ["O", 0.4726, 0.1729, 0.7176], ["O", 0.503, 0.2926, 0.7625], ["B", 0.4191, 0.2305, 0.7857], ["O", 0.6803, 0.1583, 0.703], ["B", 0.0143, 0.6954, 0.6898], ["B", 0.5441, 0.1181, 0.8119], ["O", 0.8096, 0.8539, 0.7271], ["B", 0.3918, 0.2956, 0.8917], ["O", 0.029, 0.0092, 0.7044], ["O", 0.7976, 0.6676, 0.9655], ["O", 0.5735, 0.0969, 0.8405], ["O", 0.0581, 0.0401, 0.8078], ["O", 0.5005, 0.5238, 0.6227], ["B", 0.849, 0.5889, 0.6469], ["O", 0.7234, 0.0843, 0.8738], ["O", 0.7883, 0.1699, 0.7595], ["O", 0.656, 0.3222, 0.6212], ["Hf", 0.1876, 0.6664, 0.6478], ["B", 0.2515, 0.5391, 0.884], ["O", 0.1564, 0.3273, 0.9649], ["O", 0.3802, 0.9753, 0.9233], ["B", 0.3173, 0.501, 0.7844], ["O", 0.6444, 0.8052, 0.8902], ["O", 0.1608, 0.7408, 0.693], ["O", 0.2915, 0.2938, 0.9076], ["B", 0.6534, 0.3392, 0.6497], ["Hf", 0.3539, 0.0466, 0.6464], ["B", 0.2341, 0.3901, 0.6802], ["B", 0.5393, 0.1409, 0.6939], ["O", 0.2668, 0.4713, 0.7551], ["O", 0.0022, 0.5145, 0.9648], ["O", 0.7247, 0.2404, 0.9233], ["O", 0.8108, 0.6342, 0.7667], ["O", 0.8251, 0.6406, 0.6227], ["O", 0.1041, 0.268, 0.8256], ["Hf", 0.6308, 0.2, 0.8877], ["B", 0.0548, 0.8466, 0.908], ["O", 0.3125, 0.1636, 0.9636], ["O", 0.3416, 0.1805, 0.6201], ["O", 0.4436, 0.9956, 0.6826], ["O", 0.5232, 0.6575, 0.8496], ["O", 0.3802, 0.8143, 0.7182], ["Hf", 0.1522, 0.6271, 0.9366], ["B", 0.9253, 0.6136, 0.7725], ["O", 0.2278, 0.0727, 0.6745], ["O", 0.6075, 0.9091, 0.6928], ["O", 0.3166, 0.6665, 0.9634], ["O", 0.9676, 0.4033, 0.7041], ["B", 0.8946, 0.9799, 0.7129], ["O", 0.4871, 0.0023, 0.9672], ["B", 0.6988, 0.8781, 0.8092], ["O", 0.4153, 0.1672, 0.894], ["B", 0.7053, 0.0645, 0.7779], ["O", 0.9596, 0.0494, 0.8518], ["O", 0.754, 0.4683, 0.6618], ["O", 0.985, 0.6695, 0.6609], ["B", 0.4113, 0.5165, 0.7513], ["O", 0.0846, 0.7418, 0.9142], ["O", 0.6911, 0.3801, 0.8682], ["B", 0.142, 0.1097, 0.6881], ["B", 0.5223, 0.7067, 0.8769], ["O", 0.0299, 0.5222, 0.6216], ["O", 0.7294, 0.9517, 0.7839], ["O", 0.9211, 0.4885, 0.7649], ["B", 0.6601, 0.0365, 0.8477], ["O", 0.3354, 0.6553, 0.621], ["O", 0.9663, 0.1142, 0.9147], ["O", 0.9178, 0.6692, 0.7097], ["O", 0.1787, 0.8139, 0.7412], ["B", 0.3166, 0.0434, 0.9102], ["B", 0.545, 0.2857, 0.7353], ["B", 0.3612, 0.9478, 0.9528], ["O", 0.9328, 0.835, 0.8979], ["B", 0.1741, 0.0787, 0.7909], ["O", 0.2583, 0.5025, 0.8091], ["B", 0.6139, 0.4454, 0.8602], ["B", 0.4563, 0.8676, 0.6909], ["O", 0.8465, 0.1746, 0.6187], ["Hf", 0.1398, 0.174, 0.9387], ["O", 0.4985, 0.5348, 0.7276], ["O", 0.8474, 0.0766, 0.7071], ["O", 0.6797, 0.4018, 0.7272], ["O", 0.3929, 0.7565, 0.6682], ["O", 0.1615, 0.465, 0.6735]]}, "structure_after_r2scan": {"lattice_angstrom": [[9.228, 5.328, 0.0], [-9.228, 5.328, 0.0], [0.0, 0.0, 46.708]], "sites_fractional": [["Si", 0.0032, 0.5005, 0.5865], ["Si", 0.1709, 0.8345, 0.5871], ["Si", 0.9993, 0.9968, 0.5901], ["Si", 0.1551, 0.3247, 0.5874], ["Si", 0.3341, 0.663, 0.5852], ["Si", 0.3323, 0.1702, 0.5855], ["Si", 0.4994, 0.5011, 0.5876], ["Si", 0.6688, 0.8353, 0.5866], ["Si", 0.4987, 0.0002, 0.5871], ["Si", 0.6647, 0.3299, 0.5863], ["Si", 0.8335, 0.6632, 0.5875], ["Si", 0.8327, 0.1644, 0.5841], ["C", 0.1692, 0.6678, 0.5733], ["C", 0.3326, 0.0011, 0.5731], ["C", 0.1637, 0.1651, 0.5736], ["C", 0.3287, 0.4935, 0.5741], ["C", 0.4999, 0.8326, 0.5736], ["C", 0.5016, 0.3363, 0.5735], ["C", 0.6682, 0.6667, 0.5742], ["C", 0.8337, 0.9979, 0.5731], ["C", 0.665, 0.1648, 0.573], ["C", 0.8336, 0.4975, 0.5741], ["C", 0.0008, 0.8296, 0.575], ["C", 0.9984, 0.3342, 0.5721], ["Si", 0.167, 0.6672, 0.5327], ["Si", 0.3326, 0.9998, 0.5328], ["Si", 0.1655, 0.1662, 0.5333], ["Si", 0.332, 0.4977, 0.5331], ["Si", 0.5002, 0.8337, 0.5329], ["Si", 0.5003, 0.3344, 0.5329], ["Si", 0.6673, 0.6668, 0.5333], ["Si", 0.8336, 0.999, 0.533], ["Si", 0.6659, 0.166, 0.5327], ["Si", 0.8335, 0.4994, 0.5331], ["Si", 0.0003, 0.833, 0.5337], ["Si", 0.0001, 0.3338, 0.5323], ["C", 0.1667, 0.5, 0.5194], ["C", 0.3333, 0.8333, 0.5194], ["C", 0.1667, 1.0, 0.5194], ["C", 0.3333, 0.3333, 0.5194], ["C", 0.5, 0.6667, 0.5194], ["C", 0.5, 0.1667, 0.5194], ["C", 0.6667, 0.5, 0.5194], ["C", 0.8333, 0.8333, 0.5194], ["C", 0.6667, 1.0, 0.5194], ["C", 0.8333, 0.3333, 0.5194], ["C", 0.0, 0.6667, 0.5194], ["C", 0.0, 0.1667, 0.5194], ["Si", 0.1667, 0.5, 0.4789], ["Si", 0.3333, 0.8333, 0.4789], ["Si", 0.1667, 1.0, 0.4789], ["Si", 0.3333, 0.3333, 0.4789], ["Si", 0.5, 0.6667, 0.4789], ["Si", 0.5, 0.1667, 0.4789], ["Si", 0.6667, 0.5, 0.4789], ["Si", 0.8333, 0.8333, 0.4789], ["Si", 0.6667, 1.0, 0.4789], ["Si", 0.8333, 0.3333, 0.4789], ["Si", 0.0, 0.6667, 0.4789], ["Si", 0.0, 0.1667, 0.4789], ["C", 0.1667, 0.6667, 0.4654], ["C", 0.3333, 0.0, 0.4654], ["C", 0.1667, 0.1667, 0.4654], ["C", 0.3333, 0.5, 0.4654], ["C", 0.5, 0.8333, 0.4654], ["C", 0.5, 0.3333, 0.4654], ["C", 0.6667, 0.6667, 0.4654], ["C", 0.8333, 0.0, 0.4654], ["C", 0.6667, 0.1667, 0.4654], ["C", 0.8333, 0.5, 0.4654], ["C", 0.0, 0.8333, 0.4654], ["C", 0.0, 0.3333, 0.4654], ["Si", 0.1667, 0.6667, 0.425], ["Si", 0.3333, 0.0, 0.425], ["Si", 0.1667, 0.1667, 0.425], ["Si", 0.3333, 0.5, 0.425], ["Si", 0.5, 0.8333, 0.425], ["Si", 0.5, 0.3333, 0.425], ["Si", 0.6667, 0.6667, 0.425], ["Si", 0.8333, 0.0, 0.425], ["Si", 0.6667, 0.1667, 0.425], ["Si", 0.8333, 0.5, 0.425], ["Si", 0.0, 0.8333, 0.425], ["Si", 0.0, 0.3333, 0.425], ["C", 1.0, 0.5, 0.4116], ["C", 0.1667, 0.8333, 0.4116], ["C", 0.0, 0.0, 0.4116], ["C", 0.1667, 0.3333, 0.4116], ["C", 0.3333, 0.6667, 0.4116], ["C", 0.3333, 0.1667, 0.4116], ["C", 0.5, 0.5, 0.4116], ["C", 0.6667, 0.8333, 0.4116], ["C", 0.5, 1.0, 0.4116], ["C", 0.6667, 0.3333, 0.4116], ["C", 0.8333, 0.6667, 0.4116], ["C", 0.8333, 0.1667, 0.4116], ["Si", 1.0, 0.5, 0.3711], ["Si", 0.1667, 0.8333, 0.3711], ["Si", 0.0, 0.0, 0.3711], ["Si", 0.1667, 0.3333, 0.3711], ["Si", 0.3333, 0.6667, 0.3711], ["Si", 0.3333, 0.1667, 0.3711], ["Si", 0.5, 0.5, 0.3711], ["Si", 0.6667, 0.8333, 0.3711], ["Si", 0.5, 1.0, 0.3711], ["Si", 0.6667, 0.3333, 0.3711], ["Si", 0.8333, 0.6667, 0.3711], ["Si", 0.8333, 0.1667, 0.3711], ["C", 0.1667, 0.6667, 0.3576], ["C", 0.3333, 0.0, 0.3576], ["C", 0.1667, 0.1667, 0.3576], ["C", 0.3333, 0.5, 0.3576], ["C", 0.5, 0.8333, 0.3576], ["C", 0.5, 0.3333, 0.3576], ["C", 0.6667, 0.6667, 0.3576], ["C", 0.8333, 0.0, 0.3576], ["C", 0.6667, 0.1667, 0.3576], ["C", 0.8333, 0.5, 0.3576], ["C", 0.0, 0.8333, 0.3576], ["C", 0.0, 0.3333, 0.3576], ["H", 0.1667, 0.6667, 0.3347], ["H", 0.3333, 0.0, 0.3347], ["H", 0.1667, 0.1667, 0.3347], ["H", 0.3333, 0.5, 0.3347], ["H", 0.5, 0.8333, 0.3347], ["H", 0.5, 0.3333, 0.3347], ["H", 0.6667, 0.6667, 0.3347], ["H", 0.8333, 0.0, 0.3347], ["H", 0.6667, 0.1667, 0.3347], ["H", 0.8333, 0.5, 0.3347], ["H", 0.0, 0.8333, 0.3347], ["H", 0.0, 0.3333, 0.3347], ["Si", 0.9999, 0.5023, 0.9999], ["Si", 0.1761, 0.8378, 0.0001], ["Si", 0.0017, 0.0011, 0.9989], ["Si", 0.1643, 0.3322, 0.9994], ["Si", 0.3322, 0.6653, 0.9984], ["Si", 0.3291, 0.1673, 0.998], ["Si", 0.5027, 0.5027, 0.0], ["Si", 0.6672, 0.8314, 0.0002], ["Si", 0.4994, 0.0008, 0.0026], ["Si", 0.6673, 0.3316, 0.0008], ["Si", 0.831, 0.6666, 0.0002], ["Si", 0.8308, 0.1696, 0.0004], ["C", 0.168, 0.6679, 0.0132], ["C", 0.3342, 0.0043, 0.0141], ["C", 0.1657, 0.1675, 0.0136], ["C", 0.3333, 0.4998, 0.0122], ["C", 0.4997, 0.832, 0.0127], ["C", 0.4995, 0.3331, 0.0118], ["C", 0.6673, 0.6675, 0.0154], ["C", 0.8332, 0.0016, 0.0121], ["C", 0.6653, 0.1659, 0.0149], ["C", 0.8331, 0.5009, 0.0131], ["C", 0.0033, 0.833, 0.0116], ["C", 0.9994, 0.3352, 0.013], ["Si", 0.1669, 0.6668, 0.0537], ["Si", 0.3329, 0.0011, 0.0541], ["Si", 0.1667, 0.1668, 0.0536], ["Si", 0.3333, 0.5, 0.0533], ["Si", 0.4998, 0.8322, 0.0537], ["Si", 0.4994, 0.333, 0.0532], ["Si", 0.6666, 0.6666, 0.0546], ["Si", 0.8334, 0.0004, 0.0533], ["Si", 0.6664, 0.1664, 0.0546], ["Si", 0.8333, 0.5004, 0.0538], ["Si", 0.0009, 0.8331, 0.0532], ["Si", 1.0, 0.3335, 0.0536], ["C", 0.1667, 0.5, 0.0673], ["C", 0.3333, 0.8333, 0.0673], ["C", 0.1667, 1.0, 0.0673], ["C", 0.3333, 0.3333, 0.0673], ["C", 0.5, 0.6667, 0.0673], ["C", 0.5, 0.1667, 0.0673], ["C", 0.6667, 0.5, 0.0673], ["C", 0.8333, 0.8333, 0.0673], ["C", 0.6667, 1.0, 0.0673], ["C", 0.8333, 0.3333, 0.0673], ["C", 0.0, 0.6667, 0.0673], ["C", 0.0, 0.1667, 0.0673], ["Si", 0.1667, 0.5, 0.1078], ["Si", 0.3333, 0.8333, 0.1078], ["Si", 0.1667, 1.0, 0.1078], ["Si", 0.3333, 0.3333, 0.1078], ["Si", 0.5, 0.6667, 0.1078], ["Si", 0.5, 0.1667, 0.1078], ["Si", 0.6667, 0.5, 0.1078], ["Si", 0.8333, 0.8333, 0.1078], ["Si", 0.6667, 1.0, 0.1078], ["Si", 0.8333, 0.3333, 0.1078], ["Si", 0.0, 0.6667, 0.1078], ["Si", 0.0, 0.1667, 0.1078], ["C", 0.1667, 0.6667, 0.1213], ["C", 0.3333, 0.0, 0.1213], ["C", 0.1667, 0.1667, 0.1213], ["C", 0.3333, 0.5, 0.1213], ["C", 0.5, 0.8333, 0.1213], ["C", 0.5, 0.3333, 0.1213], ["C", 0.6667, 0.6667, 0.1213], ["C", 0.8333, 0.0, 0.1213], ["C", 0.6667, 0.1667, 0.1213], ["C", 0.8333, 0.5, 0.1213], ["C", 0.0, 0.8333, 0.1213], ["C", 0.0, 0.3333, 0.1213], ["Si", 0.1667, 0.6667, 0.1617], ["Si", 0.3333, 0.0, 0.1617], ["Si", 0.1667, 0.1667, 0.1617], ["Si", 0.3333, 0.5, 0.1617], ["Si", 0.5, 0.8333, 0.1617], ["Si", 0.5, 0.3333, 0.1617], ["Si", 0.6667, 0.6667, 0.1617], ["Si", 0.8333, 0.0, 0.1617], ["Si", 0.6667, 0.1667, 0.1617], ["Si", 0.8333, 0.5, 0.1617], ["Si", 0.0, 0.8333, 0.1617], ["Si", 0.0, 0.3333, 0.1617], ["C", 1.0, 0.5, 0.1751], ["C", 0.1667, 0.8333, 0.1751], ["C", 0.0, 0.0, 0.1751], ["C", 0.1667, 0.3333, 0.1751], ["C", 0.3333, 0.6667, 0.1751], ["C", 0.3333, 0.1667, 0.1751], ["C", 0.5, 0.5, 0.1751], ["C", 0.6667, 0.8333, 0.1751], ["C", 0.5, 1.0, 0.1751], ["C", 0.6667, 0.3333, 0.1751], ["C", 0.8333, 0.6667, 0.1751], ["C", 0.8333, 0.1667, 0.1751], ["Si", 1.0, 0.5, 0.2156], ["Si", 0.1667, 0.8333, 0.2156], ["Si", 0.0, 0.0, 0.2156], ["Si", 0.1667, 0.3333, 0.2156], ["Si", 0.3333, 0.6667, 0.2156], ["Si", 0.3333, 0.1667, 0.2156], ["Si", 0.5, 0.5, 0.2156], ["Si", 0.6667, 0.8333, 0.2156], ["Si", 0.5, 1.0, 0.2156], ["Si", 0.6667, 0.3333, 0.2156], ["Si", 0.8333, 0.6667, 0.2156], ["Si", 0.8333, 0.1667, 0.2156], ["C", 0.1667, 0.6667, 0.2291], ["C", 0.3333, 0.0, 0.2291], ["C", 0.1667, 0.1667, 0.2291], ["C", 0.3333, 0.5, 0.2291], ["C", 0.5, 0.8333, 0.2291], ["C", 0.5, 0.3333, 0.2291], ["C", 0.6667, 0.6667, 0.2291], ["C", 0.8333, 0.0, 0.2291], ["C", 0.6667, 0.1667, 0.2291], ["C", 0.8333, 0.5, 0.2291], ["C", 0.0, 0.8333, 0.2291], ["C", 0.0, 0.3333, 0.2291], ["H", 0.1667, 0.6667, 0.252], ["H", 0.3333, 0.0, 0.252], ["H", 0.1667, 0.1667, 0.252], ["H", 0.3333, 0.5, 0.252], ["H", 0.5, 0.8333, 0.252], ["H", 0.5, 0.3333, 0.252], ["H", 0.6667, 0.6667, 0.252], ["H", 0.8333, 0.0, 0.252], ["H", 0.6667, 0.1667, 0.252], ["H", 0.8333, 0.5, 0.252], ["H", 0.0, 0.8333, 0.252], ["H", 0.0, 0.3333, 0.252], ["B", 0.7061, 0.0383, 0.7003], ["O", 0.5883, 0.0626, 0.7905], ["O", 0.5486, 0.2247, 0.6666], ["B", 0.6668, 0.6666, 0.9628], ["O", 0.6167, 0.6367, 0.6875], ["O", 0.1599, 0.246, 0.6885], ["O", 0.1475, 0.4915, 0.9051], ["O", 0.4876, 0.0053, 0.6216], ["O", 0.4852, 0.3939, 0.873], ["Hf", 0.8216, 0.3282, 0.7351], ["O", 0.4359, 0.5078, 0.7812], ["O", 0.2799, 0.1919, 0.7852], ["B", 0.4892, 0.543, 0.6992], ["B", 0.6255, 0.6408, 0.8338], ["B", 0.0102, 0.3649, 0.6806], ["B", 0.134, 0.8086, 0.7695], ["O", 0.8128, 0.1845, 0.9654], ["O", 0.3786, 0.4705, 0.6808], ["O", 0.6467, 0.9149, 0.8329], ["B", 0.1954, 0.3666, 0.8363], ["B", 0.2406, 0.7736, 0.7205], ["Hf", 0.7428, 0.6472, 0.7284], ["B", 0.9709, 0.245, 0.6336], ["O", 0.3868, 0.633, 0.8905], ["O", 0.6669, 0.7965, 0.9654], ["O", 0.6813, 0.3171, 0.966], ["Hf", 0.5189, 0.6815, 0.6468], ["O", 0.1757, 0.992, 0.9103], ["O", 0.1995, 0.8348, 0.6242], ["O", 0.5372, 0.5368, 0.9652], ["O", 0.0242, 0.7104, 0.7858], ["O", 0.6929, 0.7412, 0.8123], ["O", 0.1104, 0.3076, 0.6226], ["B", 0.0579, 0.0852, 0.8334], ["O", 0.0098, 0.0054, 0.9646], ["O", 0.9358, 0.2611, 0.6617], ["O", 0.6539, 0.827, 0.6221], ["Hf", 0.8516, 0.9471, 0.888], ["O", 0.4658, 0.1797, 0.8089], ["B", 0.7442, 0.2488, 0.9525], ["O", 0.2078, 0.9529, 0.7764], ["O", 0.2134, 0.4553, 0.858], ["O", 0.9985, 0.9934, 0.6235], ["O", 0.2234, 0.8528, 0.9641], ["O", 0.671, 0.5429, 0.8397], ["O", 0.4679, 0.1683, 0.7171], ["O", 0.5093, 0.2873, 0.7624], ["B", 0.4194, 0.2187, 0.7844], ["O", 0.6746, 0.1513, 0.7032], ["B", 0.0118, 0.691, 0.6906], ["B", 0.5423, 0.1109, 0.8123], ["O", 0.8074, 0.8519, 0.7282], ["B", 0.3945, 0.2895, 0.8916], ["O", 0.0255, 0.0036, 0.7047], ["O", 0.7962, 0.6654, 0.9654], ["O", 0.5684, 0.0882, 0.8409], ["O", 0.0753, 0.0093, 0.811], ["O", 0.4989, 0.5213, 0.6228], ["B", 0.8473, 0.5872, 0.6471], ["O", 0.7118, 0.063, 0.8744], ["O", 0.7864, 0.1623, 0.7594], ["O", 0.654, 0.3185, 0.6212], ["Hf", 0.1846, 0.6631, 0.6473], ["B", 0.2485, 0.5207, 0.8846], ["O", 0.1562, 0.3246, 0.9645], ["O", 0.3834, 0.9708, 0.9231], ["B", 0.2832, 0.4467, 0.7847], ["O", 0.6434, 0.7814, 0.8894], ["O", 0.1574, 0.7343, 0.6943], ["O", 0.2941, 0.289, 0.9074], ["B", 0.6509, 0.3356, 0.6496], ["Hf", 0.3502, 0.0426, 0.6455], ["B", 0.2307, 0.384, 0.6807], ["B", 0.5339, 0.1349, 0.6934], ["O", 0.2472, 0.4399, 0.7548], ["O", 0.0022, 0.5121, 0.9646], ["O", 0.731, 0.2429, 0.9231], ["O", 0.7908, 0.619, 0.7667], ["O", 0.8254, 0.6408, 0.6231], ["O", 0.1614, 0.2262, 0.8396], ["Hf", 0.6315, 0.1915, 0.8885], ["B", 0.0602, 0.8384, 0.9077], ["O", 0.3106, 0.1589, 0.9632], ["O", 0.3402, 0.179, 0.6203], ["O", 0.4387, 0.9899, 0.6825], ["O", 0.5157, 0.6381, 0.8491], ["O", 0.3794, 0.8088, 0.7183], ["Hf", 0.154, 0.6173, 0.9368], ["B", 0.9027, 0.596, 0.7733], ["O", 0.2242, 0.067, 0.6747], ["O", 0.604, 0.9041, 0.6922], ["O", 0.3172, 0.6631, 0.9634], ["O", 0.9644, 0.3989, 0.7045], ["B", 0.8917, 0.9757, 0.7133], ["O", 0.4875, 0.9996, 0.9672], ["B", 0.6921, 0.8676, 0.81], ["O", 0.418, 0.1622, 0.8943], ["B", 0.7064, 0.0593, 0.7786], ["O", 0.9386, 0.0134, 0.8496], ["O", 0.7507, 0.4654, 0.6617], ["O", 0.9824, 0.6661, 0.6616], ["B", 0.3947, 0.4943, 0.7527], ["O", 0.0937, 0.7355, 0.9132], ["O", 0.693, 0.369, 0.8678], ["B", 0.1383, 0.1037, 0.6881], ["B", 0.5183, 0.6845, 0.8769], ["O", 0.0275, 0.5195, 0.6217], ["O", 0.735, 0.9506, 0.7856], ["O", 0.9003, 0.4717, 0.7657], ["B", 0.6467, 0.0184, 0.8484], ["O", 0.3343, 0.6535, 0.6212], ["O", 0.9692, 0.1047, 0.9129], ["O", 0.9157, 0.6684, 0.7104], ["O", 0.1703, 0.7641, 0.7449], ["B", 0.3184, 0.0377, 0.9103], ["B", 0.5432, 0.2825, 0.7343], ["B", 0.3615, 0.9426, 0.953], ["O", 0.9358, 0.8235, 0.8978], ["B", 0.1817, 0.048, 0.7916], ["O", 0.2034, 0.4162, 0.808], ["B", 0.6171, 0.4362, 0.8601], ["B", 0.452, 0.8626, 0.6906], ["O", 0.8459, 0.1734, 0.6188], ["Hf", 0.1402, 0.17, 0.939], ["O", 0.4875, 0.5296, 0.7295], ["O", 0.8436, 0.0712, 0.7069], ["O", 0.6761, 0.3976, 0.7255], ["O", 0.3879, 0.751, 0.6685], ["O", 0.1601, 0.4608, 0.6742]]}, "definitions": "The barrier for holes is the channel's valence edge less the insulator's, and that for electrons is the insulator's conduction edge less the channel's. By our own rule, the glass's valence edge passes over one filled level for every 20 anions, which in oxides usually puts it 0.2 to 0.7 eV under the highest, and with nitrogen can put it further. Its conduction edge passes over up to as many empty levels that are spread over fewer than ten atoms.", "run_times": ["r²SCAN and HSE06 on the channel's crystal (8 atoms): 8 s on 16 vCPUs (Intel Xeon).", "melt, quench and vibrations of the glass with PET-MAD, 6 runs (117 atoms): 2,475 to 3,810 s each on 4 vCPUs (AMD EPYC).", "r²SCAN relaxation of the glass in the DFT code, 6 runs (117 atoms): 193 to 796 s each on 16 vCPUs (AMD EPYC).", "levels of the glass in the DFT code, once with HSE06 and twice with dielectric-dependent PBE0, 6 runs (117 atoms): 282 to 565 s each on 16 vCPUs (AMD EPYC, Intel Xeon).", "melt and quench of the insulator on the channel with PET-MAD, 10 runs (297 atoms): 1,082 to 5,995 s each on 16 vCPUs (AMD EPYC).", "r²SCAN relaxation of the stack in the DFT code, 10 runs (393 atoms): 210 to 457 s each on 16 vCPUs (AMD EPYC, Intel Xeon)."]}